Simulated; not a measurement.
{"title": "HCl breaking the Ge–Ge back bond of (*Ge)₂GeF₂, on Ge(100)-(2×1), with one H on each dimer atom (after 1 HF)", "sort": "cleavage of a back bond", "process": "chemical etching, by neutral molecules or atoms in a vacuum, with no ions, light or solvent", "equation": "(*Ge)₂GeF₂ + HCl(g) → (*Ge)GeClF₂ + *GeH", "notation": "A star marks an atom that is bound to the rest of the solid, a dot a dangling bond, and (g) one molecule or atom in the gas.", "surface": "Ge(100)-(2×1), with one H on each dimer atom. On the reacting Ge atom, F took the place of H. The surface had already been through (*Ge)₂(*GeH)GeF + HF(g) → (*Ge)₂GeF₂ + *GeH₂. Each earlier step gave the lowest such product that a search found, whatever its barrier.", "molecules": ["HCl, hydrogen chloride"], "series": [{"series": "A molecule breaks one of a surface atom's bonds (the proton's relay: none; the surface: Ge(100)-(2×1), with one H on each dimer atom; the site: 1; the bond: to *Ge (a back bond); the atom's end groups: F₂; the atom's bonds to the solid: 2; the earlier steps: 1 × HF)", "what_changes": "the etchant", "here": "HCl"}, {"series": "A molecule breaks one of a surface atom's bonds (the etchant: HCl; the proton's relay: none; the atom's end groups: F₂; the atom's bonds to the solid: 2; the earlier steps: 1 × HF; the kind of bond: one to the solid)", "what_changes": "the surface and its site, and where an atom has unlike bonds the one that breaks", "here": "Ge(100)-(2×1), with one H on each dimer atom; site 1; (*Ge)₂GeF₂; bond to *Ge (a back bond)"}, {"series": "A molecule breaks one of a surface atom's bonds (the etchant: HCl; the proton's relay: none; the surface: Ge(100)-(2×1), with one H on each dimer atom; the site: 1; the atom's end groups at first: F; the kind of bond: one to the solid; the earlier steps' gas: HF)", "what_changes": "the number of earlier steps on that atom, and where an atom has unlike bonds the one that breaks", "here": "1, (*Ge)₂GeF₂, bond to *Ge (a back bond)"}], "method": {"slab": "The slab was cut from the bulk crystal, with 7 atomic layers and an H-capped back. The lowest 2 layers and their H are held. For this record DFT relaxed all but the 32 held atoms of the slab's 82 (Ge₅₆H₂₄F₂), in a periodic cell of 11.31 by 11.31 Å at 90° (1.28 nm²) that is 27.5 Å high. The cell's sides and the held atoms' places were set beforehand, with our DFT code, another plane-wave PAW code.", "dft": "Plane-wave PAW DFT in VASP 6.6.1, with a cutoff of 500 eV, a 2×2 mesh of k-points shifted from Γ by 0.5 and 0.5 of a step, Gaussian smearing of 0.01 eV and a dipole correction. Each gas is one molecule in a box, at the same cutoff. The PAW datasets are VASP's Cl_h, F_GW_new, Ge_GW, Ge_d and H_GW, whose projectors are applied in real space on slabs. Of an element's two, the one with the d shell as valence is for its atoms in the bonds that the search named, those that leave, those bound to N, O or F before the step, and a gas's. Structures were converged on r²SCAN+rVV10's own forces, to 0.045 eV/Å unless a doubt says otherwise, by our optimiser, in which a learned potential only chooses the next point. Each energy is then a single point from a fresh start, with its total moment held at a whole number. Where a closed shell on a slab had orbitals that polarise easily, or a narrow gap, a start with opposed moments was tried too, and a triplet if that won, if the gap was narrow or, in r²SCAN+rVV10, if one atom had filled and empty levels close together. A molecule with a small gap was tried at other total moments. Other methods began from r²SCAN+rVV10's moments, and on a slab kept an open shell's total. The lowest state is given, and that search can miss a lower one. The values in HSE06-D3(BJ), rev-vdW-DF2 and RPBE are such single points on r²SCAN+rVV10's structures, and not those methods' own minima or saddles. RPBE has no dispersion term, so can put a state that dispersion binds, as it does a large adsorbed molecule, far too high. Short launches in RPBE start each run, seed its spins, and print the charges of r²SCAN+rVV10's orbitals, which they then hold still. Their energies and forces, of which VASP can warn, aren't used. HSE06's exact exchange is on VASP's coarser grid (PRECFOCK = Fast), which by an estimate puts about 1% of such cases off by 0.02 to 0.05 eV, or over 10% of a small value.", "search": "Paths were searched with the potential PET-MAD (PET-MAD-S 1.6, learned from r²SCAN without spin), with D3(BJ) added. From 2 choices of reacting atoms it relaxed 104 poses with the bonds half made, tried to climb from 10 of them to saddles, and drove the bonds from 10 other starts, and found 5 paths, repeats included. 2 of the lowest paths were then tried in DFT. The record gives one that runs downhill from the gas if there is one, and otherwise the lowest, preferring those without side reactions. Each saddle has a negative curvature in DFT, and was followed down on both sides. A lower path, or another reaction altogether, may exist. Any barrier between the gas and the path's start wasn't searched for in DFT. Beside those counts, a second search from 31 new starts, with another learned potential, offered DFT no further path. The lowest product was also sought by a second search, from new starts.", "clusters": "A value “on a cluster” is the slab's in HSE06-D3(BJ), plus the named method's less HSE06-D3(BJ)'s on H13ClF2Ge6, which is cut from each structure around the reacting atoms, with H on its 11 cut bonds. A gas is its own cluster. Those runs are PySCF's, all-electron and scalar-relativistic (X2C), with density fitting and no counterpoise correction. The functionals are in x2c-TZVPPall with added diffuse functions, and the VV10 and rVV10 terms are evaluated on densities that were converged without them. Whatever the cluster leaves out, such as most of a molecule's binding by dispersion, stays the hybrid's. As a test of the cut, the change from r²SCAN+rVV10 to HSE06-D3(BJ) in the barrier differs by 0.00 eV between cluster and slab, or 0% of that value. In six steps of deposition, ωB97M-V's values on a cluster lay a mean 0.07 eV (6%) from its values on the whole slab in our DFT code, mostly binding more, and 0.19 eV (25%) for one adsorption.", "zero_point_terms": "They are harmonic, from the vibrations of 11 atoms at and around the reacting bonds, with all the others held. DFT's are from central differences of 0.03 Å, which soften the turning of an X–H, so that a free H₂'s or HF's reads up to about 200i cm⁻¹. "}, "known_errors": ["Where 17 saddles from the same search were set against experiments, mostly for small molecules on silicon and metals, r²SCAN+rVV10's energy from the gas was off by 0.38 eV on average (70% of their mean size), and too low in 16. Against seven measured activation energies of eliminations from silanes, halodisilanes and germanes in the gas, r²SCAN+rVV10 with zero-point terms was off by 0.18 eV on average (8%), and missed our mark on the changes between like reactions (0.28 eV off, or about 100% of their mean size). On those molecules ωB97M-V (7%) and CCSD(T) (5%) met our marks. The highest step of one atom's removal didn't predict the measured activation energies of eight whole etches of Si and SiO₂, and missed our mark. Three of those, all by halogens or their atoms, had a stage for which no path to a stable product was found, and the other five were off by 0.8 eV on average (about 80%). These checks, and any counts of repeated searches, are from calculations in our DFT code, another code. The quickest 26 of 28 steps that were searched afresh in both codes had the same sort of outcome, though in one a search found only a part of the path. Their r²SCAN+rVV10 barriers and other energies differed by a mean 0.018 eV (under 2%), and by at most 0.05 eV but for two reaction energies (0.13 and 0.28 eV), whose searches probably found different products. The other 2 weren't compared.", "In a random 44 steps with a whole barrier, a harder search from another seed moved that by a mean 0.04 eV (3%), and lowered no highest saddle by over 0.05 eV, but in two it found only a barrier 0.3 or 0.5 eV (5 or 48%) higher. Of eight with a partial or stray path, it lowered one by 1.05 eV (75% of those barriers' mean). Of 11 with no barrier, it gave a saddle in one. ", "Energies are electronic ones, extrapolated to no smearing, with no zero-point, thermal or entropy terms and no spin–orbit coupling. They hold for this slab and coverage, and the slab's size wasn't varied for this case.", "A surface that earlier steps prepared may not be in its lowest form. "], "reacting_bonds": {"mechanism_searched": "The reacting Ge atom gains Cl, and the Ge atom from which it parts gains H.", "site_and_mechanism": "directly", "bonds_to_form": ["Ge49–Cl83", "Ge42–H84"], "bonds_to_break": ["Cl83–H84", "Ge49–Ge42"]}, "outcome": "One saddle was found on the path.", "values": [{"quantity": "barrier", "definition": "The energy of the saddle less that of the path's start.", "eV": {"r²SCAN+rVV10": 1.78, "HSE06-D3(BJ)": 1.95, "rev-vdW-DF2": 1.68, "RPBE": 1.91, "ωB97M-V on a cluster": 2.2}, "agreement": "The slab's 3 methods with dispersion span 0.27 eV, or 15% of r²SCAN+rVV10's value.", "zero_point_term_to_add_eV": {"r²SCAN+rVV10": -0.11}}, {"quantity": "saddle's energy from the gas", "definition": "The energy of the saddle less that of the reactants apart. It's negative where the saddle lies below the gas's level.", "eV": {"r²SCAN+rVV10": 1.47, "HSE06-D3(BJ)": 1.64, "rev-vdW-DF2": 1.38, "RPBE": 1.89, "ωB97M-V on a cluster": 1.92}, "agreement": "The slab's 3 methods with dispersion agree on the sign, and span 0.26 eV, or 18% of r²SCAN+rVV10's value. RPBE, without dispersion, has the same sign as r²SCAN+rVV10.", "zero_point_term_to_add_eV": {"r²SCAN+rVV10": -0.06}}, {"quantity": "reverse barrier", "definition": "The energy of the saddle less that of the path's end.", "eV": {"r²SCAN+rVV10": 1.7, "HSE06-D3(BJ)": 1.79, "rev-vdW-DF2": 1.52, "RPBE": 1.58, "ωB97M-V on a cluster": 2.13}, "agreement": "The slab's 3 methods with dispersion span 0.27 eV, or 16% of r²SCAN+rVV10's value.", "zero_point_term_to_add_eV": {"r²SCAN+rVV10": -0.11}}, {"quantity": "adsorption energy", "definition": "The energy of the path's start less that of the reactants apart. It's negative where the gas binds, before it reacts. Only places near the reacting sites were searched.", "eV": {"r²SCAN+rVV10": -0.31, "HSE06-D3(BJ)": -0.31, "rev-vdW-DF2": -0.3, "RPBE": -0.03, "ωB97M-V on a cluster": -0.28}, "agreement": "The slab's 3 methods with dispersion agree on the sign, and span 0.01 eV, or 3% of r²SCAN+rVV10's value.", "zero_point_term_to_add_eV": {"r²SCAN+rVV10": 0.05}}, {"quantity": "reaction energy", "definition": "The energy of the path's end less that of the reactants apart. It's negative where the step releases energy. The product is the minimum in which this path ends, and may not be the lowest.", "eV": {"r²SCAN+rVV10": -0.24, "HSE06-D3(BJ)": -0.14, "rev-vdW-DF2": -0.14, "RPBE": 0.3, "ωB97M-V on a cluster": -0.21}, "agreement": "The slab's 3 methods with dispersion agree on the sign, and span 0.10 eV, or 42% of r²SCAN+rVV10's value. RPBE, without dispersion, has the opposite sign to r²SCAN+rVV10.", "zero_point_term_to_add_eV": {"r²SCAN+rVV10": 0.04}}], "rate_constants": {"about": "log₁₀ of rates in s⁻¹ over one saddle at one site, by harmonic transition-state theory. Each takes its method's energies, and r²SCAN+rVV10's quantum vibrations of the atoms that the zero-point terms cover, with those under 50 cm⁻¹ raised to that. The spread is that of the methods with dispersion. It isn't the whole error, since tunnelling, other paths, anharmonic motion and the other atoms' entropy are left out. None is given where a barrier is too low for the theory, or from a molecule that the method binds by under 3kT. They haven't been checked against measurements, and aren't rates of growth or etching.", "tables": [{"of": "From the gas over the saddle. It's for a free site and an ideal gas at 1 Torr, and holds while adsorbed molecules mostly desorb again. None is given where they would mostly fill the site.", "rates": [{"celsius": 25, "log10_per_second": {"r²SCAN+rVV10": -20.8, "HSE06-D3(BJ)": -23.8, "rev-vdW-DF2": -19.4, "RPBE": -27.9, "ωB97M-V on a cluster": -28.4}, "spread_in_decades": 9.0}, {"celsius": 250, "log10_per_second": {"r²SCAN+rVV10": -10.5, "HSE06-D3(BJ)": -12.2, "rev-vdW-DF2": -9.7, "RPBE": -14.6, "ωB97M-V on a cluster": -14.9}, "spread_in_decades": 5.2}, {"celsius": 600, "log10_per_second": {"r²SCAN+rVV10": -4.9, "HSE06-D3(BJ)": -5.9, "rev-vdW-DF2": -4.5, "RPBE": -7.4, "ωB97M-V on a cluster": -7.5}, "spread_in_decades": 3.0}]}, {"of": "From the path's start over the saddle. The molecule can desorb instead, so this doesn't rank gases by how readily they react.", "rates": [{"celsius": 25, "log10_per_second": {"r²SCAN+rVV10": -16.1, "HSE06-D3(BJ)": -19.1, "rev-vdW-DF2": -14.4, "RPBE": null, "ωB97M-V on a cluster": -23.2}, "spread_in_decades": 8.8}, {"celsius": 250, "log10_per_second": {"r²SCAN+rVV10": -3.9, "HSE06-D3(BJ)": -5.6, "rev-vdW-DF2": -3.0, "RPBE": null, "ωB97M-V on a cluster": -8.0}, "spread_in_decades": 5.0}, {"celsius": 600, "log10_per_second": {"r²SCAN+rVV10": 2.6, "HSE06-D3(BJ)": 1.6, "rev-vdW-DF2": 3.1, "RPBE": null, "ωB97M-V on a cluster": 0.1}, "spread_in_decades": 3.0}]}, {"of": "Backwards from the path's end over the saddle.", "rates": [{"celsius": 25, "log10_per_second": {"r²SCAN+rVV10": -14.3, "HSE06-D3(BJ)": -15.7, "rev-vdW-DF2": -11.2, "RPBE": -12.3, "ωB97M-V on a cluster": -21.6}, "spread_in_decades": 10.4}, {"celsius": 250, "log10_per_second": {"r²SCAN+rVV10": -2.5, "HSE06-D3(BJ)": -3.3, "rev-vdW-DF2": -0.8, "RPBE": -1.4, "ωB97M-V on a cluster": -6.6}, "spread_in_decades": 5.8}, {"celsius": 600, "log10_per_second": {"r²SCAN+rVV10": 3.8, "HSE06-D3(BJ)": 3.3, "rev-vdW-DF2": 4.9, "RPBE": 4.5, "ωB97M-V on a cluster": 1.3}, "spread_in_decades": 3.6}]}]}, "notes": ["A separate search over sites and conformers found no product of this equation alone that lies more than 0.05 eV below this path's."], "states": {"about": "All of these are r²SCAN+rVV10's, unless a key names another method. An atom's number is its place in the cell, and a bonded neighbour is any atom within about 1.3 times the sum of the covalent radii, which at a saddle can be a mere contact. Energies count from the surface before the step, with any arriving gas far away. An imaginary wavenumber is from DFT's curvature along a direction that the optimiser's model gave, so its size is roughly a lower limit. Stiff vibrations are the harmonic ones above 1300 cm⁻¹, of the atoms around the reacting bonds alone. A slab's gap and edges are those of the whole thin slab at its k-points, surface states and underside included, so they aren't the material's own. Those points omit Γ, so they can overstate even the slab's gap, and serve only to compare states. Where a molecule has no bound empty level, its LUMO is a state of its box. The dipole is the whole cell's, and is positive where its positive end is on top. Bader's charges are left out where their basins were doubtful, and on a slab with covalent bonds between like atoms, where their signs can mislead. Hirshfeld's are on another scale, and are usually several times smaller. ", "in_order": [{"state": "the surface before the step", "is": "a minimum", "lengths_Å": {"Ge49–Ge42": 2.43}, "stiff_vibrations_per_cm": [2095], "bonded_neighbours_Å": {"Ge42": "Ge49 2.43, Ge50 2.44, Ge37 2.45, Ge34 2.47", "Ge49": "F81 1.75, F80 1.77, Ge42 2.43, Ge41 2.43"}, "hirshfeld_charges_e": {"Ge42": -0.01, "Ge49": 0.33}, "gap_eV": {"r²SCAN+rVV10": 1.47, "HSE06-D3(BJ)": 1.84}, "band_edges_from_the_vacuum_eV": {"r²SCAN+rVV10": {"highest_filled": -5.26, "lowest_empty": -3.79}, "HSE06-D3(BJ)": {"highest_filled": -5.46, "lowest_empty": -3.62}}, "dipole_e_Å": -0.27}, {"state": "the arriving gas", "is": "a molecule of HCl", "lengths_Å": {"Cl83–H84": 1.28}, "stiff_vibrations_per_cm": [2979], "bonded_neighbours_Å": {"Cl83": "H84 1.28", "H84": "Cl83 1.28"}, "hirshfeld_charges_e": {"Cl83": -0.11, "H84": 0.11}, "homo_lumo_gap_eV": {"r²SCAN+rVV10": 7.79, "HSE06-D3(BJ)": 8.3}}, {"state": "the path's start", "is": "a minimum", "energy_eV": -0.31, "lengths_Å": {"Ge49–Cl83": 4.47, "Ge42–H84": 4.19, "Cl83–H84": 1.3, "Ge49–Ge42": 2.44}, "stiff_vibrations_per_cm": [2113, 2722], "bonded_neighbours_Å": {"Ge42": "Ge49 2.44, Ge50 2.45, Ge37 2.45, Ge34 2.48", "Ge49": "F80 1.77, F81 1.78, Ge41 2.44, Ge42 2.44", "Cl83": "H84 1.30", "H84": "Cl83 1.30"}, "hirshfeld_charges_e": {"Ge42": -0.01, "Ge49": 0.33, "Cl83": -0.11, "H84": 0.07}, "gap_eV": {"r²SCAN+rVV10": 1.46, "HSE06-D3(BJ)": 1.83}, "dipole_e_Å": -0.44}, {"state": "the saddle", "is": "a saddle", "energy_eV": 1.47, "lengths_Å": {"Ge49–Cl83": 2.5, "Ge42–H84": 1.89, "Cl83–H84": 1.54, "Ge49–Ge42": 2.85}, "angles_deg": {"H84–Cl83–Ge49": 58, "Ge42–Ge49–Cl83": 79, "Cl83–H84–Ge42": 174, "Ge49–Ge42–H84": 49}, "imaginary_wavenumber_per_cm": 770, "stiff_vibrations_per_cm": [2095], "bonded_neighbours_Å": {"Ge42": "H84 1.89, Ge37 2.45, Ge50 2.48, Ge34 2.49, Ge49 2.85", "Ge49": "F80 1.76, F81 1.77, Ge41 2.49, Ge42 2.85, Cl83 2.50", "Cl83": "H84 1.54, Ge49 2.50", "H84": "Cl83 1.54, Ge42 1.89"}, "hirshfeld_charges_e": {"Ge42": -0.01, "Ge49": 0.37, "Cl83": -0.04, "H84": 0.01}, "gap_eV": {"r²SCAN+rVV10": 1.08, "HSE06-D3(BJ)": 1.44}, "dipole_e_Å": -0.35}, {"state": "the path's end", "is": "a minimum", "energy_eV": -0.24, "lengths_Å": {"Ge49–Cl83": 2.15, "Ge42–H84": 1.55, "Cl83–H84": 3.09, "Ge49–Ge42": 3.68}, "stiff_vibrations_per_cm": [2000, 2092], "bonded_neighbours_Å": {"Ge42": "H84 1.55, Ge37 2.42, Ge50 2.43, Ge34 2.47", "Ge49": "F81 1.76, F80 1.76, Cl83 2.15, Ge41 2.45", "Cl83": "Ge49 2.15", "H84": "Ge42 1.55"}, "hirshfeld_charges_e": {"Ge42": 0.05, "Ge49": 0.4, "Cl83": -0.12, "H84": -0.08}, "gap_eV": {"r²SCAN+rVV10": 1.48, "HSE06-D3(BJ)": 1.85}, "dipole_e_Å": -0.33}]}, "structures": {"about": "Positions in Å of the reacting groups and the atoms that hold them, with the vacuum along +z. The minima and saddles are r²SCAN+rVV10's. The slab is periodic in its plane, so two bonded atoms may be printed a cell apart.", "the path's start": "Ge34 5.66 8.53 12.70; Ge37 8.46 5.61 12.52; Ge41 4.22 4.12 13.99; Ge42 7.20 7.09 14.01; Ge49 5.55 5.75 15.22; Ge50 9.06 7.97 15.33; F80 4.37 6.95 15.76; F81 6.05 5.18 16.82; Cl83 8.51 5.73 18.57; H84 7.42 5.53 17.90", "the saddle": "Ge34 5.66 8.49 12.76; Ge37 8.44 5.61 12.56; Ge41 4.18 4.07 13.94; Ge42 7.12 6.99 14.10; Ge49 5.13 5.63 15.63; Ge50 9.06 8.00 15.24; F80 4.39 7.23 15.59; F81 4.14 5.06 16.98; Cl83 6.85 6.07 17.39; H84 7.05 6.51 15.92", "the path's end": "Ge34 5.64 8.49 12.73; Ge37 8.51 5.62 12.46; Ge41 4.13 4.10 13.99; Ge42 7.22 7.03 13.95; Ge49 4.48 5.55 15.92; Ge50 9.03 7.93 15.29; F80 4.63 7.29 15.68; F81 2.84 5.58 16.56; Cl83 5.67 5.17 17.67; H84 6.51 5.94 14.79"}, "run_times": ["search for the lowest product with the learned potential PET-MAD and D3(BJ), 2 runs (82 to 84 atoms): 185 to 247 s each on 16 vCPUs (AMD EPYC).", "relaxations with the learned potential PET-MAD and D3(BJ) (82 atoms): 164 s on 8 vCPUs (AMD EPYC).", "search for the step's paths with the learned potential PET-MAD and D3(BJ) (84 atoms): 1,318 s on 16 vCPUs (AMD EPYC).", "starts for a second search with the learned potential PET-MAD and D3(BJ) (84 atoms): 234 s on 8 vCPUs (AMD EPYC).", "searches for saddles and their ends with a learned potential, and not DFT (84 atoms): 96 s on one shared H100.", "first guesses at the step's saddles with the learned potential PET-MAD and D3(BJ) (84 atoms): 148 s on 16 vCPUs (Intel Xeon).", "relaxations with a learned potential, and not DFT (84 atoms): 68 s on one shared H100.", "checks of the proposed structures with the learned potential PET-MAD and D3(BJ) (84 atoms): 16 s on 8 vCPUs (AMD EPYC).", "single points of a molecule or a capped cluster in HSE06-D3(BJ), ωB97M-V, r²SCAN+rVV10, in a triple-zeta basis, in PySCF, 4 runs (20 to 22 atoms): 164 to 359 s each on 16 vCPUs (AMD EPYC, Intel Xeon).", "single points of a molecule or a capped cluster in HSE06-D3(BJ), ωB97M-V, r²SCAN+rVV10, in a triple-zeta basis, in PySCF (2 atoms): 6 s on 8 vCPUs (AMD EPYC)."]}